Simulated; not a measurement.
{"formula": "YSiO2N", "space_group": "Cmcm", "property": "relaxed structure and formation energy", "method": {"name": "r²SCAN", "program": "dft", "known_error": "On oxides and halides in our tests, it missed measured formation enthalpies by 0.07 eV per atom and volumes by 1% on average. Its competing phases and elements may have used one too. Put on one zero, their energies agreed within 0.13 meV per atom in nine of ten, but about one magnetic run in fifty ended in another state."}, "notes": ["A learned potential took the relaxation's first steps, and DFT finished it. No distortion of lower symmetry was looked for, except any that an order of spins or orbitals brings, so the crystal may be unstable against one.", "The hull is built from a list of measured and predicted phases of these elements, in the same method. Most of those were relaxed by a learned potential and then loosely by DFT, which in a few left the potential's cell as it was.", "In our tests the cohesive energies of 22 transition metals missed by 0.4 eV per atom on average, and a compound carries its elements' errors in proportion.", "A label such as Y1 counts that element's sites, in the structure's order.", "The gap in r²SCAN is typically 20 to 30% too narrow, by our tests."], "caution": "Some of these results are doubtful; see the notes after them.", "structure": {"cell": {"a": 12.176, "b": 6.983, "c": 9.139}, "sites": [["Y", "4a", 0, 0, 0], ["Y", "8e", 0.3253, 0, 0], ["Si", "4c", 0, 0.4146, 0.25], ["Si", "8g", 0.1228, 0.7866, 0.25], ["O", "8f", 0, 0.3027, 0.0913], ["O", "16h", 0.1801, 0.155, 0.5945], ["N", "4c", 0, 0.9009, 0.25], ["N", "8g", 0.1186, 0.5437, 0.25]], "relaxed_in": "r²SCAN", "before_relaxation": {"source": "a calculated one from the Open Quantum Materials Database", "space_group": "Cmcm", "cell": {"a": 12.115, "b": 6.964, "c": 9.175}, "sites": [["Y", "4a", 0, 0, 0], ["Y", "8e", 0.3268, 0, 0], ["Si", "4c", 0, 0.4152, 0.25], ["Si", "8g", 0.1232, 0.7881, 0.25], ["O", "8f", 0, 0.3038, 0.0902], ["O", "16h", 0.1803, 0.1539, 0.5935], ["N", "4c", 0, 0.9051, 0.25], ["N", "8g", 0.12, 0.5436, 0.25]]}}, "values": {"formation_energy_eV_per_atom": -2.876, "energy_above_hull_meV_per_atom": 3, "cohesive_energy_eV_per_atom": 6.73, "band_gap_eV": 4.6, "gap_is_direct": true, "least_direct_gap_eV": 4.6, "density_g_per_cm3": 4.18, "volume_Å3_per_atom": 12.95, "magnetic_order": "none", "dimensions_of_bonding": 3, "is_polar": false, "nearest_neighbours_Å": {"Si–O": 1.64, "Si–N": 1.69, "Y–O": 2.24}, "neighbours": {"Y1 and Y2": "6 O (2 at 2.24 to 2.27 and 4 at 2.56 to 2.67 Å) and 2 N at 2.39 to 2.40 Å", "Si1 and Si2": "2 O at 1.64 to 1.65 Å and 2 N at 1.69 to 1.70 Å [SiO₂N₂ tetrahedron, angles 105 to 123°]", "O1 and O2": "1 Si at 1.64 to 1.65 Å and 3 Y (1 at 2.24 to 2.27 and 2 at 2.56 to 2.67 Å)", "N1 and N2": "2 Si at 1.69 to 1.70 Å (124° apart) and 2 Y at 2.39 to 2.40 Å"}, "shortest_distances_of_other_pairs_Å": {"Si–Si": 2.99, "Y–Si": 3.1, "Y–Y": 3.94}, "lowest_mixture_of_other_formulas": [{"formula": "Y2SiO5", "space_group": "C2/c", "share_of_atoms": 0.4, "formation_energy_eV_per_atom": -3.656, "structure_is_from": "the Materials Project"}, {"formula": "Si3N4", "space_group": "P6_3/m", "share_of_atoms": 0.35, "formation_energy_eV_per_atom": -1.283, "structure_is_from": "the Materials Project"}, {"formula": "Y2O3", "space_group": "Ia-3", "share_of_atoms": 0.25, "formation_energy_eV_per_atom": -3.871, "structure_is_from": "the Materials Project"}], "energy_above_that_mixture_meV_per_atom": 3}, "measured": ["Measured: volume 12.95 Å³/atom (diffraction)."], "notes_on_the_results": {"notes": ["Through its 6 O and 2 N, each Y shares edges with 6 Y and 4 Si, and corners with 2 Y and 2 Si. Through its 2 O and 2 N, each Si shares edges with 4 Y, and corners with 2 Y and 2 Si (Si–N–Si 124°).", "The formation energy is relative to hcp Y (ferromagnetic in r²SCAN, unlike the real metal; the moments lower that metal by about 40 meV per Y atom), diamond Si, O₂ molecules and N₂ molecules.", "Another structure of this formula, a measured one (COD 4004051) in space group C2/c, lies 4 meV per atom below the crystal, which counts as a tie, and has nearly the same volume.", "The relaxed crystal is itself among the listed phases, one from the Materials Project, and the Materials Project or the COD lists a sample in its space group.", "No moments survive from a start with parallel spins.", "The band gap is direct, at Γ."]}, "run_times": {"relaxation_and_ground_state": ["The learned potential PET-MAD, first guess at the structure, which DFT may not use (30 atoms): 18 s on 4 vCPUs (AMD EPYC).", "r²SCAN single point (30 atoms, 32 k-points, spin-polarised): 27 s on 4 vCPUs (AMD EPYC).", "r²SCAN single point (30 atoms, 96 k-points): 14 s on 16 vCPUs (AMD EPYC).", "r²SCAN relaxation (30 atoms, 32 k-points, 5 steps): 14 s on 16 vCPUs (AMD EPYC).", "r²SCAN single point with band energies (30 atoms, 32 k-points, bands at 44 k-points): 15 s on 16 vCPUs (AMD EPYC).", "r²SCAN single point with band energies (30 atoms, 32 k-points, bands at 4 k-points): 17 s on 4 vCPUs (AMD EPYC).", "Together these used 16 vCPU-minutes."]}}